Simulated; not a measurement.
{"formula": "C2H6N4S", "space_group": "C2/c", "property": "Bader charges", "method": {"name": "r²SCAN+rVV10, with Bader's analysis of the density", "program": "our DFT code", "known_error": "In our tests on over 100 crystals, our DFT code's and VASP's mean charges of an element differed by 0.01 e in the median, and by about 0.3 e at most, in perchlorates, where our DFT code's match a calculation with all the electrons."}, "notes": ["Sites are numbered by element in the order of the structure's list, and are given only where an element's atoms differ by 0.05 e or more.", "A Bader charge is not an oxidation state: in a salt it's usually smaller, and in an alloy it also counts how the atoms share the space.", "Our own script averages the atoms' charges, and gives any maximum of the density on a bond between two like atoms of a non-metal or metalloid to those atoms.", "The remaining notes are on the crystal's structure and ground state.", "In a crystal of molecules, the gap in r²SCAN+rVV10 was typically 35 to 45% narrower than by G₀W₀ in our tests."], "structure": {"cell": {"a": 13.436, "b": 5.314, "c": 13.514, "beta": 94.47}, "sites": [["C", "8f", 0.1604, -0.0041, 0.0879], ["C", "8f", 0.1873, 0.2846, 0.3647], ["H", "8f", 0.0419, 0.1676, 0.3349], ["H", "8f", 0.0491, 0.1986, 0.0156], ["H", "8f", 0.0577, 0.4829, 0.3686], ["H", "8f", 0.1689, 0.2904, 0.9893], ["H", "8f", 0.1793, 0.0606, 0.7992], ["H", "8f", 0.2007, 0.455, 0.6581], ["N", "8f", 0.088, 0.3159, 0.3522], ["N", "8f", 0.1236, 0.1848, 0.031], ["N", "8f", 0.2239, 0.0632, 0.3393], ["N", "8f", 0.2399, 0.4769, 0.4061], ["S", "8f", 0.0755, 0.1786, 0.6502]], "relaxed_in": "r²SCAN+rVV10", "starting_structure": "a measured one from the Crystallography Open Database"}, "values": {"mean_charges_e": {"C": 1.4, "H": 0.47, "N": -1.32, "S": -0.35}, "charges_of_unlike_sites_e": {"C1": 1.02, "C2": 1.78}, "mean_basin_volumes_Å3": {"C": 5.6, "H": 3.0, "N": 15.4, "S": 29.3}}, "ground_state": {"method": "r²SCAN+rVV10", "program": "our DFT code", "energy_above_hull_meV_per_atom": 34, "magnetic_order": "none"}, "notes_on_the_results": {"notes": ["The remaining notes are on the crystal's structure and ground state.", "Its volume ends 6% smaller than in the measured structure from which it began. The calculation leaves out thermal and zero-point expansion."]}, "run_times": {"this_property": ["Our DFT code, r²SCAN+rVV10 single point with Bader charges (52 atoms, 80 k-points): 29 s on 16 vCPUs (Intel Xeon)."]}}